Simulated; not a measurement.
{"formula": "Al2Te3", "space_group": "Cc", "property": "effective masses", "method": {"name": "r²SCAN+rVV10 without spin–orbit coupling or phonons, as the bare bands' conductivity masses, averaged over each edge's carriers at 300 K", "program": "The DFT code and BoltzTraP2 26.3.1", "known_error": "In our tests against HSE06 with spin–orbit coupling, r²SCAN's mean masses were 8% off for the electrons of 12 semiconductors and 13% off for the holes of nine, which were mostly too light."}, "notes": ["A carrier's mass is the harmonic mean over directions.", "The distance to the next band is the least at one k-point, among the states within 0.1 eV of the edge.", "Spin–orbit coupling on its heavy atoms can change the masses markedly.", "Coordinates of k are in the reciprocal axes of the conventional cell.", "The remaining notes are on the crystal's structure and ground state.", "The gap in r²SCAN+rVV10 is typically 20 to 30% too narrow, by our tests.", "With spin–orbit coupling a gap in r²SCAN+rVV10 is usually too narrow, so it needn't be nearer the real one than the gap without."], "caution": "Some of these results are doubtful; see the notes after them.", "values": {"electron_mass_mₑ": 0.54, "electron_masses_by_direction_mₑ": {"along b": 0.44, "normal to the ab plane": 0.45, "along a": 0.9}, "electron_density_of_states_mass_mₑ": 3.2, "effective_density_of_conduction_states_at_300_K_per_cm3": 1.4e+20, "conduction_bottom_at": "near k = (0.6, 0.45, −0.17)", "distance_to_the_next_conduction_band_eV": 0.03, "hole_mass_mₑ": 0.9, "hole_masses_by_direction_mₑ": {"at 12° from c": 0.4, "at 12° from the normal to the bc plane": 1.6, "along b": 4.4}, "hole_density_of_states_mass_mₑ": 1.9, "effective_density_of_valence_states_at_300_K_per_cm3": 6.7e+19, "valence_top_at": "near k = (0, 0.25, 0)", "distance_to_the_next_valence_band_eV": 0.39}, "structure": {"cell": {"a": 12.688, "b": 7.289, "c": 8.001, "beta": 120.5}, "sites": [["Al", "4a", 0, 0.0657, 0], ["Al", "4a", 0.1607, 0.4051, 0.4919], ["Te", "4a", 0.0237, 0.4184, 0.1069], ["Te", "4a", 0.2095, 0.0847, 0.6382], ["Te", "4a", 0.3627, 0.3961, 0.1146]], "relaxed_in": "r²SCAN+rVV10", "starting_structure": "a calculated one from the Materials Project"}, "ground_state": {"method": "r²SCAN+rVV10", "program": "dft", "energy_above_hull_meV_per_atom": 5, "magnetic_order": "none"}, "notes_on_the_results": {"notes": ["HSE06 puts the valence top at Γ, so the holes' masses may differ from these.", "The remaining notes are on the crystal's structure and ground state.", "The crystal lies 5 meV per atom above another structure of this formula, one from the Materials Project in space group P2_1/c."]}, "run_times": {"this_property": ["r²SCAN+rVV10 single point with band energies, 6 runs (10 atoms, 30 k-points): from 10 s (bands at 55 k-points) to 57 s (bands at 320 k-points) on 16 vCPUs (AMD EPYC), summing to 2.8 min.", "r²SCAN+rVV10 single point with band energies (10 atoms, 30 k-points, bands at 1 k-point): 11 s on 4 vCPUs (AMD EPYC).", "BoltzTraP2, band interpolation and Boltzmann transport (10 atoms, 5 bands, 759 irreducible k-points): 30 s on 4 vCPUs (AMD EPYC).", "Together these used 47 vCPU-minutes."]}}